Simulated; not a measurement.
{"formula": "Mg4MnPd5", "space_group": "P4/mmm", "property": "relaxed structure and formation energy", "method": {"name": "r²SCAN", "program": "dft", "known_error": "On magnetic metals in our tests, it missed measured formation enthalpies by 0.08 eV per atom and volumes by 2% on average. Its competing phases and elements may have used any of our builds. Put on one zero, their energies agreed within 0.13 meV per atom in nine of ten, but about one magnetic run in fifty ended in another state."}, "notes": ["A learned potential took the relaxation's first steps, and DFT finished it. No distortion of lower symmetry was looked for, except any that an order of spins or orbitals brings, so the crystal may be unstable against one.", "The hull is built from a list of measured and predicted phases of these elements, in the same method. Most of those were relaxed by a learned potential and then loosely by DFT, which in a few left the potential's cell as it was.", "In our tests the cohesive energies of 22 transition metals missed by 0.4 eV per atom on average, and a compound carries its elements' errors in proportion.", "The states at the Fermi level are averaged over about 0.1 eV.", "A label such as Mg1 counts that element's sites, in the structure's order.", "The formation energy is relative to hcp Mg, antiferromagnetic δ-Mn (lower in r²SCAN than its usual form) and fcc Pd (ferromagnetic in r²SCAN, unlike the real metal; the moments lower that metal by about 10 meV per Pd atom).", "Our list of phases has no other structure of this formula, so none was compared.", "r²SCAN can give a metal moments that are too large, or that the real one lacks, and can choose the wrong order."], "caution": "Some of these results are doubtful; see the notes after them.", "structure": {"cell": {"a": 3.005, "c": 17.186}, "sites": [["Mg", "2g", 0, 0, 0.199], ["Mg", "2g", 0, 0, 0.3997], ["Mn", "1a", 0, 0, 0], ["Pd", "1d", 0.5, 0.5, 0.5], ["Pd", "2h", 0.5, 0.5, 0.0977], ["Pd", "2h", 0.5, 0.5, 0.2993]], "relaxed_in": "r²SCAN", "before_relaxation": {"source": "a calculated one from the Alexandria database", "space_group": "P4/mmm", "cell": {"a": 3.013, "c": 17.533}, "sites": [["Mg", "2g", 0, 0, 0.1968], ["Mg", "2g", 0, 0, 0.399], ["Mn", "1a", 0, 0, 0], ["Pd", "1d", 0.5, 0.5, 0.5], ["Pd", "2h", 0.5, 0.5, 0.0952], ["Pd", "2h", 0.5, 0.5, 0.2981]]}}, "values": {"formation_energy_eV_per_atom": -0.672, "energy_above_hull_meV_per_atom": 11, "cohesive_energy_eV_per_atom": 3.73, "band_gap_eV": 0.0, "states_at_fermi_level_per_eV_per_atom": 0.23, "unenhanced_sommerfeld_coefficient_mJ_per_K2_per_mol_of_atoms": 0.55, "density_g_per_cm3": 7.32, "volume_Å3_per_atom": 15.52, "magnetic_order": "antiferromagnetic", "kind_of_order_is_decided_in_this_method": true, "net_moment_μB_per_formula_unit": 0.0, "dimensions_of_bonding": 3, "is_polar": false, "nearest_neighbours_Å": {"Mn–Pd": 2.71, "Mg–Pd": 2.74}, "neighbours": {"Mg1": "8 Pd (4 at 2.74 and 4 at 2.75 Å) and 4 Mg at 3.00 Å", "Mg2": "8 Pd at 2.74 Å and 4 Mg at 3.00 Å", "Mn": "8 Pd at 2.71 Å and 4 Mn at 3.00 Å", "Pd1": "8 Mg at 2.74 Å and 4 Pd at 3.00 Å", "Pd2": "4 Mn at 2.71 Å, 4 Mg at 2.75 Å and 4 Pd at 3.00 Å", "Pd3": "8 Mg at 2.74 Å and 4 Pd at 3.00 Å"}, "shortest_distances_of_other_pairs_Å": {"Mg–Mn": 3.42}, "lowest_mixture_of_other_formulas": [{"formula": "MgPd", "space_group": "Pm-3m", "share_of_atoms": 0.8, "formation_energy_eV_per_atom": -0.717, "structure_is_from": "the Materials Project"}, {"formula": "MnPd", "space_group": "P4/mmm", "share_of_atoms": 0.2, "formation_energy_eV_per_atom": -0.544, "structure_is_from": "the Materials Project"}], "energy_above_that_mixture_meV_per_atom": 11}, "notes_on_the_results": {"notes": ["Against the structure on which the magnetic orders were first compared, the lowest one's relaxation strains the crystal by up to 2.9%.", "Its electrons could fill whole bands, but these overlap the next by at least 1.57 eV."]}, "run_times": {"relaxation_and_ground_state": ["The learned potential PET-OMat, first guess at the structure, which DFT may not use (10 atoms): 9 s on 4 vCPUs (Intel Xeon).", "r²SCAN single point, 4 runs (10 atoms, spin-polarised): from 17 s (64 k-points) to 60 s (512 k-points) on 4 vCPUs (Intel Xeon), summing to 2.5 min.", "r²SCAN single point, 10 runs (spin-polarised): from 6 s (20 atoms, 128 k-points, light settings) to 1.8 min (40 atoms, 64 k-points, light settings) on 16 vCPUs, summing to 6.7 min.", "r²SCAN relaxation, 7 runs (spin-polarised): from 28 s (20 atoms, 144 k-points, 9 steps) to 3.3 min (40 atoms, 256 k-points, 4 steps) on 16 vCPUs, summing to 8.2 min.", "r²SCAN single point with band energies (20 atoms, 512 k-points, bands at 84 k-points, spin-polarised): 63 s on 16 vCPUs (Intel Xeon).", "Together these used 4.4 vCPU-hours."]}}